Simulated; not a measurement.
{"formula": "Ag2ThF6", "space_group": "Immm", "property": "effective masses", "method": {"name": "r²SCAN without spin–orbit coupling or phonons, as the bare bands' conductivity masses, averaged over each edge's carriers at 300 K", "program": "The DFT code and BoltzTraP2 26.3.1"}, "notes": ["A carrier's mass is the harmonic mean over directions.", "The distance to the next band is the least at one k-point, among the states within 0.1 eV of the edge.", "Values are capped at 50 mₑ. A heavier mass is only rough, and the interpolation's noise can make it far too light.", "In reality an actinide's 5f bands are much changed by spin–orbit coupling and by correlation, which are left out, so the figures for any edge that is made of them are only a rough guide.", "Coordinates of k are in the reciprocal axes of the conventional cell.", "The remaining notes are on the crystal's structure and ground state.", "r²SCAN puts Cu's and Ag's filled d levels too high, so such a compound's gap is typically 1 to 2 eV too narrow, and can close."], "caution": "Some of these results are doubtful; see the notes after them.", "structure": {"cell": {"a": 4.082, "b": 5.708, "c": 12.14}, "sites": [["Ag", "4i", 0, 0, 0.3232], ["Th", "2a", 0, 0, 0], ["F", "4h", 0, 0.2788, 0.5], ["F", "8l", 0, 0.242, 0.1494]], "relaxed_in": "r²SCAN", "starting_structure": "a calculated one from the Alexandria database"}, "values": {"electron_mass_mₑ": 0.58, "electron_masses_by_direction_mₑ": {"along a": 0.57, "along b": 0.58, "along c": 0.59}, "electron_density_of_states_mass_mₑ": 0.58, "effective_density_of_conduction_states_at_300_K_per_cm3": 1.1e+19, "conduction_bottom_at": "Γ", "distance_to_the_next_conduction_band_eV": 2.22, "hole_mass_mₑ": 6.9, "hole_masses_by_direction_mₑ": {"along a": 3.3, "along b": 8.9, "along c": "over 50"}, "hole_density_of_states_mass_mₑ": 8.0, "effective_density_of_valence_states_at_300_K_per_cm3": 5.6e+20, "valence_top_at": "Γ", "distance_to_the_next_valence_band_eV": 0.03}, "ground_state": {"method": "r²SCAN", "program": "dft", "energy_above_hull_meV_per_atom": 37, "magnetic_order": "none"}, "notes_on_the_results": {"notes": ["Holes, whose edge lies at Γ: 3.30 mₑ along a, 8.87 along b and 54 along c, with a harmonic mean of 6.90. Their density-of-states mass, with all bands and valleys, is 7.97 mₑ. At the edge's own wavevector, the next band lies 0.17 eV lower. Among the states within 0.1 eV of the edge, that vertical distance falls to about 0.03 eV.", "With spin–orbit coupling the valence top is at a point near k = (0, 0, 0.96), so the holes' masses may differ from these."], "on_the_method": {"known_error": "We have no test on bands as narrow as its holes', whose masses depend strongly on the functional, and whose real carriers often hop as small polarons."}}, "run_times": {"this_property": ["r²SCAN single point with band energies, 3 runs (9 atoms, 64 k-points): from 13 s (bands at 85 k-points) to 38 s (bands at 121 k-points) on 4 vCPUs (Intel Xeon), summing to 77 s.", "r²SCAN single point with band energies, 2 runs (9 atoms, 64 k-points, bands at 320 k-points): 13 to 14 s each on 16 vCPUs (Intel Xeon).", "BoltzTraP2, band interpolation and Boltzmann transport (9 atoms, 7 bands, 259 irreducible k-points): 5 s on 4 vCPUs (AMD EPYC).", "Together these used 13 vCPU-minutes."]}}